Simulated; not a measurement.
{"formula": "WMoNiB2", "space_group": "Imm2", "property": "surface energy and work function", "of": {"face": "(1 1 2)", "terminations": ["B, with Mo at 0.22 Å beneath it as cut", "B, with W at 0.22 Å beneath it as cut"]}, "method": {"name": "r²SCAN on a slab", "program": "dft", "known_error": "In our r²SCAN tests, work functions were 0.2 eV too low on average and up to 0.7 (37 faces of 16 crystals), and five elements' mean surface energies within 21% of measurement; compounds' are untested."}, "notes": ["The slab has no spin, so any moment that Ni would take up at the face is left out.", "The surface stress is rough: in our test on one face of a metal, it went from 0.8 to 1.9 N/m with the mesh and the thickness.", "The slab's two sides differ, so its energy and stress are their means, and any pair of numbers is in the order of the terminations.", "The slab is bare and stoichiometric. A learned potential (PET-OMat) chose its cut and starting positions, from which r²SCAN relaxed it, with its middle held. A reconstruction may have been missed, and no other thickness was tried.", "The values leave out spin–orbit coupling."], "structure": {"cell": {"a": 3.183, "b": 4.542, "c": 7.07}, "sites": [["W", "2a", 0, 0, 0], ["Mo", "2a", 0, 0, 0.4003], ["Ni", "2b", 0, 0.5, 0.2002], ["B", "4d", 0, 0.2965, 0.7]], "relaxed_in": "r²SCAN", "starting_structure": "a calculated one from the Open Quantum Materials Database", "slab": {"atoms": 30, "thickness_A": 12.6, "surface_cell": {"a": 4.49, "b": 5.55, "gamma": 102.2}}}, "values": {"mean_surface_energy_J_per_m2": 3.14, "work_function_eV": [4.97, 4.98], "mean_tensile_surface_stress_averaged_over_directions_N_per_m": 4.4, "outer_atoms_move_out_from_slab_middle_A": [{"B": -0.07}, {"B": -0.07}]}, "ground_state": {"method": "r²SCAN", "program": "dft", "energy_above_hull_meV_per_atom": 0, "magnetic_order": "none"}, "notes_on_the_results": {"notes": ["The cut breaks 12.3 Mo–B (2.32 to 2.51 Å), 12.3 W–B (2.32 to 2.51 Å), 12.3 W–Mo (2.83 to 2.86 Å), 8.2 Mo–Ni (2.65 to 2.68 Å), 8.2 Ni–B (2.08 Å), 8.2 W–Ni (2.65 to 2.68 Å), 4.1 Mo–Mo (3.18 Å) and 4.1 W–W (3.18 Å) bonds per nm², for the two new faces together."]}, "run_times": {"this_property": ["The learned potential PET-OMat, first guess at the structure, which DFT may not use (5 atoms): 7 s on 4 vCPUs (AMD EPYC).", "The learned potential PET-OMat, screening and relaxations of candidate slabs, 3 runs (at most 112 atoms): from 29 s (1 face) to 1.7 min (12 faces) on 16 vCPUs, summing to 2.8 min.", "r²SCAN relaxation in a fixed cell, 5 runs (cell with vacuum): from 19 s (20 atoms, 96 k-points, 5 steps) to 67 s (30 atoms, 63 k-points, 7 steps) on 16 vCPUs (AMD EPYC), summing to 3.1 min.", "r²SCAN single point, 7 runs: from 9 s (5 atoms, 17×17×17 k-mesh) to 68 s (30 atoms, 130 k-points, cell with vacuum) on 16 vCPUs (AMD EPYC), summing to 4.0 min.", "r²SCAN single point, 2 runs (5 atoms): 65 s (3,876 k-points) and 72 s (4,030 k-points) on 4 vCPUs (AMD EPYC).", "Together these used 2.8 vCPU-hours.", "These runs were for 5 cuts of its faces together."]}}